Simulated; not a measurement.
{"formula": "AuSbSe", "space_group": "Pmn2_1", "property": "orbital make-up of the electronic states", "method": {"name": "r²SCAN+rVV10, with Löwdin's projections of the states", "program": "our DFT code", "known_error": "In our tests on 61 crystals, our DFT code and VASP agreed within 0.05 eV on a centre and 1 point on a share nine times in ten, but another choice of orbitals often changes a share by 10 to 60% of itself, and typically moves a centre by 0.1 eV, or by 0.3 for an early metal's d and 0.7 for a metal's p."}, "notes": ["Our DFT code projects the states on free atoms' orbitals, made orthogonal by Löwdin's method, and our own script averages over energy, so counts and shares are approximate.", "A shell's centre is the mean energy of the middle 80% of its filled states, over all its element's atoms, and its marks are the means around their 10% and 90% points. Its count includes its share of the bonds, so a formally empty shell has one too.", "Energies are from the Fermi level, and states are counted down to −12 eV, or −17 for Sb 5s, Sb 5p and Se 4p. A shell may have gaps between its marks, so its centre is a mean and needn't be a level. Weight in a distant band can pull a mark far out, and the centre too.", "Densities of states are of both spins, and are converged to about 5%, except beside narrow peaks and in dips. Those at the Fermi level are averaged over about 0.1 eV, so beside a steep edge they take in its tail.", "The rest of the states lies in shells that aren't named, such as most elements' outer s, or in no orbital, as between the atoms. Most metals' empty p shells aren't projected on, so their neighbours' counts and shares take in part of that weight.", "These states are calculated without spin–orbit coupling, which would split Au 5d, Sb 5p and Se 4p."], "caution": "The crystal's structure or ground state is in some doubt; see the notes after the results.", "structure": {"cell": {"a": 3.953, "b": 5.018, "c": 7.748}, "sites": [["Au", "2a", 0, 0.2385, 0], ["Sb", "2a", 0, 0.0562, 0.3669], ["Se", "2a", 0, 0.4461, 0.5883]], "relaxed_in": "r²SCAN+rVV10", "starting_structure": "a calculated one from the Alexandria database"}, "values": {"filled_shells": {"Au 5d": {"electrons_per_atom": 9.5, "centre_eV": -5.1, "lower_mark_eV": -6.3, "upper_mark_eV": -3.4}, "Sb 5s": {"electrons_per_atom": 1.8, "centre_eV": -9.46, "lower_mark_eV": -11.9, "upper_mark_eV": -3.1}, "Sb 5p": {"electrons_per_atom": 3.0, "centre_eV": -3.86, "lower_mark_eV": -7.5, "upper_mark_eV": -1.1}, "Se 4p": {"electrons_per_atom": 4.5, "centre_eV": -3.73, "lower_mark_eV": -6.8, "upper_mark_eV": -1.4}}, "states_at_the_fermi_level_per_eV_per_atom": 0.19, "mean_states_per_eV_per_atom_in_ranges_from_the_fermi_level": {"−1.5 to 0 eV": 0.31, "−0.3 to 0 eV": 0.16, "0 to 0.3 eV": 0.23, "0 to 1.5 eV": 0.41}, "shares_at_the_fermi_level_percent": {"Sb 5p": 49, "Se 4p": 21, "Au 5d": 16, "Sb 5s": 4, "the rest": 10}, "states_at_the_fermi_level_per_eV_per_atom_of_its_element": {"Au 5d": 0.091, "Sb 5s": 0.023, "Sb 5p": 0.28, "Se 4p": 0.12}}, "ground_state": {"method": "r²SCAN+rVV10", "program": "our DFT code", "energy_above_hull_meV_per_atom": 57, "magnetic_order": "none"}, "notes_on_the_results": {"notes": ["Within 1.5 eV of the Fermi level the density of states, per eV and atom and averaged over about 0.1 eV, is highest (0.61) at −1.35 eV. Within 1.5 eV of the Fermi level it is lowest (0.16) at −0.25 eV.", "The remaining notes are on the crystal's structure and ground state.", "Another structure of this formula, one built by analogy with a form of AuSbTe, in space group C2/c, lies 56 meV per atom below the crystal."]}, "run_times": {"this_property": ["Our DFT code, r²SCAN+rVV10 single point with density of states (6 atoms, 315 k-points, 1,989-point k-mesh for the density of states): 57 s on 16 vCPUs (Intel Xeon)."]}}